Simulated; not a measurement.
{"formula": "Nb4AuB2S", "space_group": "P-6m2", "property": "electric field gradients and quadrupole couplings", "method": {"name": "r²SCAN", "program": "dft", "known_error": "These runs use's own PAW data, which differ from the ground state's."}, "notes": ["The gradients are for atoms at rest. Vzz is the tensor's principal value of largest size. A coupling is the size of eQVzz/h, for the isotope's tabulated quadrupole moment Q (Stone, IAEA, INDC(NDS)-0833, 2021). A site's number counts its element's sites in the structure's order.", "Spin–orbit coupling is left out, which can move the gradients at and beside Au. In our tests it moved some heavy elements' by next to nothing, and Bi's in Bi₂Se₃ by over half.", "At Nb1, Nb2, B and S, a coarser mesh of k-points may change the gradient by up to a quarter, or by 0.04 × 10²¹ V/m² where it is small."], "caution": "Some of these results are doubtful; see the notes after them.", "structure": {"cell": {"a": 3.296, "c": 12.64}, "sites": [["Nb", "2g", 0, 0, 0.3646], ["Nb", "2h", "1/3", "2/3", 0.1727], ["Au", "1a", 0, 0, 0], ["B", "2i", "2/3", "1/3", 0.2647], ["S", "1d", "1/3", "2/3", 0.5]], "relaxed_in": "r²SCAN", "starting_structure": "a calculated one from the Open Quantum Materials Database"}, "values": {"sites": {"Nb1": {"Vzz_1e21_V_per_m2": -0.9, "asymmetry": 0.0, "isotope": "93Nb", "quadrupole_coupling_size_MHz": 6.96, "highest_NQR_line_MHz": 1.16}, "Nb2": {"Vzz_1e21_V_per_m2": 6.12, "asymmetry": 0.0, "isotope": "93Nb", "quadrupole_coupling_size_MHz": 47.4, "highest_NQR_line_MHz": 7.89}, "Au": {"Vzz_1e21_V_per_m2": -37.9, "asymmetry": 0.0, "Vzz_axis": "along c", "isotope": "197Au", "quadrupole_coupling_size_MHz": 501, "highest_NQR_line_MHz": 251}, "B": {"Vzz_1e21_V_per_m2": 0.02}, "S": {"Vzz_1e21_V_per_m2": 1.82, "asymmetry": 0.0, "isotope": "33S", "quadrupole_coupling_size_MHz": 3.06, "highest_NQR_line_MHz": 1.53}}}, "ground_state": {"method": "r²SCAN", "program": "dft", "energy_above_hull_meV_per_atom": 65, "magnetic_order": "none"}, "notes_on_the_results": {"notes": ["By Löwdin's projections in the DFT code, Au's d orbitals hold 9.57 electrons, and dxy + dx²−y² − (dxz + dyz)/2 − dz² is +0.07, with z along the axis of Vzz. These counts move charge from anions to cations, so they compare only between sites with like neighbours, and to about 0.03 electron. A positive imbalance makes Vzz more positive, but uneven p orbitals, which aren't counted, often outweigh it.", "The gradient at Au is less sure than the known error says. Those of linear gold(I) were 11 to 38% too small, and those of square-planar gold(III) up to 1.9 mm/s off, most of all where the measured one is near zero.", "At B the asymmetry comes out as 0.00, and 11B's coupling and highest NQR line as 0.019 and 0.009 MHz. Only Vzz is given as a value, and it shows only that the gradient is near zero, since in a metal so small a one may be mostly the k-mesh's noise."]}, "run_times": {"this_property": ["r²SCAN single point with electric field gradients (8 atoms, 4,375 k-points): 2.0 min on 4 vCPUs (Intel Xeon).", "r²SCAN single point with electric field gradients on a coarser k-mesh as a check (8 atoms, 1,805 k-points): 44 s on 4 vCPUs (Intel Xeon).", "r²SCAN single point (8 atoms, 900 k-points): 19 s on 4 vCPUs (AMD EPYC).", "Together these used 12 vCPU-minutes."]}}